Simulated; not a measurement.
{"formula": "C12H21N2NaS", "space_group": "P-1", "property": "electric field gradients and quadrupole couplings", "method": {"name": "r²SCAN+rVV10", "program": "dft", "known_error": "In our tests on 74 crystals, 83 quadrupole couplings of various elements lay typically 10% from the measured ones, and within 25% four times in five, though small ones can be far off."}, "notes": ["The gradients are for atoms at rest. Vzz is the tensor's principal value of largest size. A coupling is the size of eQVzz/h, for the isotope's tabulated quadrupole moment Q (Stone, IAEA, INDC(NDS)-0833, 2021). A site's number counts its element's sites in the structure's order.", "Our tests had no ²H, and no ¹⁴N in a molecule. Where water or a CH₃, NH₃ or NH₄ group turns, a measured coupling is an average, and can be far smaller.", "The remaining notes are on the crystal's structure and ground state.", "The gap in r²SCAN+rVV10 is typically 20 to 30% too narrow, by our tests."], "caution": "Some of these results are doubtful; see the notes after them.", "structure": {"cell": {"a": 5.891, "b": 10.936, "c": 11.636, "alpha": 62.13, "beta": 87.03, "gamma": 81.14}, "sites": [["Na", "2i", 0.2085, 0.1532, 0.4073], ["C", "2i", 0.0148, 0.1109, 0.8023], ["C", "2i", 0.0204, 0.8911, 0.3139], ["C", "2i", 0.0787, 0.5211, 0.6971], ["C", "2i", 0.169, 0.8552, 0.1327], ["C", "2i", 0.1754, 0.2178, 0.0876], ["C", "2i", 0.2359, 0.4093, 0.1206], ["C", "2i", 0.2416, 0.8589, 0.3703], ["C", "2i", 0.2565, 0.4448, 0.4256], ["C", "2i", 0.2977, 0.4606, 0.2139], ["C", "2i", 0.3892, 0.8239, 0.1862], ["C", "2i", 0.425, 0.8258, 0.3023], ["C", "2i", 0.4578, 0.7807, 0.8383], ["N", "2i", 0.1603, 0.4123, 0.3314], ["N", "2i", 0.2954, 0.2583, 0.1681], ["H", "2i", -0.0097, 0.2359, 0.0993], ["H", "2i", 0.0511, 0.4354, 0.1008], ["H", "2i", 0.0936, 0.4064, 0.7377], ["H", "2i", 0.1257, 0.077, 0.6403], ["H", "2i", 0.1572, 0.5447, 0.7658], ["H", "2i", 0.1406, 0.855, 0.0415], ["H", "2i", 0.1873, 0.0836, 0.8436], ["H", "2i", 0.1758, 0.5627, 0.608], ["H", "2i", 0.1593, 0.4034, 0.5149], ["H", "2i", 0.2277, 0.1071, 0.1167], ["H", "2i", 0.2124, 0.2788, -0.0165], ["H", "2i", 0.2484, 0.5585, 0.3887], ["H", "2i", 0.2778, 0.576, 0.1621], ["H", "2i", 0.3181, 0.4666, 0.0263], ["H", "2i", 0.3622, 0.7514, 0.7795], ["H", "2i", 0.3998, 0.73, 0.9397], ["H", "2i", 0.435, 0.395, 0.4478], ["H", "2i", 0.4025, 0.1995, 0.6574], ["H", "2i", 0.4184, 0.8939, 0.8005], ["H", "2i", 0.4778, 0.4229, 0.2454], ["H", "2i", 0.4648, 0.2029, 0.8629], ["S", "2i", 0.2879, 0.8598, 0.5177]], "relaxed_in": "r²SCAN+rVV10", "starting_structure": "a measured one from the Crystallography Open Database"}, "values": {"sites": {"Na": {"Vzz_1e21_V_per_m2": -1.28, "asymmetry": 0.5, "Vzz_axis": "towards a neighbouring S", "isotope": "23Na", "quadrupole_coupling_size_MHz": 3.21, "highest_NQR_line_MHz": 1.67}, "C1": {"Vzz_1e21_V_per_m2": 2.97, "asymmetry": 0.18}, "C2": {"Vzz_1e21_V_per_m2": 2.11, "asymmetry": 0.36}, "C3": {"Vzz_1e21_V_per_m2": 2.26, "asymmetry": 0.18}, "C4": {"Vzz_1e21_V_per_m2": 2.3, "asymmetry": 0.24}, "C5": {"Vzz_1e21_V_per_m2": 2.39, "asymmetry": 0.3}, "C6": {"Vzz_1e21_V_per_m2": 2.12, "asymmetry": 0.26}, "C7": {"Vzz_1e21_V_per_m2": 2.69, "asymmetry": 0.85}, "C8": {"Vzz_1e21_V_per_m2": 2.49, "asymmetry": 0.18}, "C9": {"Vzz_1e21_V_per_m2": 2.05, "asymmetry": 0.37}, "C10": {"Vzz_1e21_V_per_m2": 2.95, "asymmetry": 0.24}, "C11": {"Vzz_1e21_V_per_m2": 2.39, "asymmetry": 0.17}, "C12": {"Vzz_1e21_V_per_m2": 2.33, "asymmetry": 0.24}, "N1": {"Vzz_1e21_V_per_m2": -10.8, "asymmetry": 0.04, "isotope": "14N", "quadrupole_coupling_size_MHz": 5.33, "highest_NQR_line_MHz": 4.05}, "N2": {"Vzz_1e21_V_per_m2": -10.6, "asymmetry": 0.02, "isotope": "14N", "quadrupole_coupling_size_MHz": 5.24, "highest_NQR_line_MHz": 3.95}, "H1": {"Vzz_1e21_V_per_m2": 2.79, "asymmetry": 0.07, "isotope": "2H", "quadrupole_coupling_size_MHz": 0.193, "highest_NQR_line_MHz": 0.148}, "H2": {"Vzz_1e21_V_per_m2": 2.73, "asymmetry": 0.05, "isotope": "2H", "quadrupole_coupling_size_MHz": 0.189, "highest_NQR_line_MHz": 0.144}, "H3": {"Vzz_1e21_V_per_m2": 2.57, "asymmetry": 0.06, "isotope": "2H", "quadrupole_coupling_size_MHz": 0.178, "highest_NQR_line_MHz": 0.136}, "H4": {"Vzz_1e21_V_per_m2": 2.91, "asymmetry": 0.08, "isotope": "2H", "quadrupole_coupling_size_MHz": 0.201, "highest_NQR_line_MHz": 0.155}, "H5": {"Vzz_1e21_V_per_m2": 2.83, "asymmetry": 0.07, "isotope": "2H", "quadrupole_coupling_size_MHz": 0.196, "highest_NQR_line_MHz": 0.15}, "H6": {"Vzz_1e21_V_per_m2": 2.94, "asymmetry": 0.07, "isotope": "2H", "quadrupole_coupling_size_MHz": 0.203, "highest_NQR_line_MHz": 0.156}, "H7": {"Vzz_1e21_V_per_m2": 2.88, "asymmetry": 0.05, "isotope": "2H", "quadrupole_coupling_size_MHz": 0.199, "highest_NQR_line_MHz": 0.152}, "H8": {"Vzz_1e21_V_per_m2": 2.77, "asymmetry": 0.07, "isotope": "2H", "quadrupole_coupling_size_MHz": 0.192, "highest_NQR_line_MHz": 0.147}, "H9": {"Vzz_1e21_V_per_m2": 2.76, "asymmetry": 0.06, "isotope": "2H", "quadrupole_coupling_size_MHz": 0.191, "highest_NQR_line_MHz": 0.146}, "H10": {"Vzz_1e21_V_per_m2": 2.73, "asymmetry": 0.06, "isotope": "2H", "quadrupole_coupling_size_MHz": 0.189, "highest_NQR_line_MHz": 0.145}, "H11": {"Vzz_1e21_V_per_m2": 2.58, "asymmetry": 0.06, "isotope": "2H", "quadrupole_coupling_size_MHz": 0.179, "highest_NQR_line_MHz": 0.137}, "H12": {"Vzz_1e21_V_per_m2": 2.57, "asymmetry": 0.07, "isotope": "2H", "quadrupole_coupling_size_MHz": 0.177, "highest_NQR_line_MHz": 0.136}, "H13": {"Vzz_1e21_V_per_m2": 2.54, "asymmetry": 0.06, "isotope": "2H", "quadrupole_coupling_size_MHz": 0.176, "highest_NQR_line_MHz": 0.134}, "H14": {"Vzz_1e21_V_per_m2": 2.54, "asymmetry": 0.05, "isotope": "2H", "quadrupole_coupling_size_MHz": 0.175, "highest_NQR_line_MHz": 0.134}, "H15": {"Vzz_1e21_V_per_m2": 2.71, "asymmetry": 0.06, "isotope": "2H", "quadrupole_coupling_size_MHz": 0.188, "highest_NQR_line_MHz": 0.144}, "H16": {"Vzz_1e21_V_per_m2": 2.58, "asymmetry": 0.07, "isotope": "2H", "quadrupole_coupling_size_MHz": 0.178, "highest_NQR_line_MHz": 0.137}, "H17": {"Vzz_1e21_V_per_m2": 2.71, "asymmetry": 0.05, "isotope": "2H", "quadrupole_coupling_size_MHz": 0.188, "highest_NQR_line_MHz": 0.143}, "H18": {"Vzz_1e21_V_per_m2": 2.91, "asymmetry": 0.06, "isotope": "2H", "quadrupole_coupling_size_MHz": 0.201, "highest_NQR_line_MHz": 0.154}, "H19": {"Vzz_1e21_V_per_m2": 2.75, "asymmetry": 0.06, "isotope": "2H", "quadrupole_coupling_size_MHz": 0.19, "highest_NQR_line_MHz": 0.145}, "H20": {"Vzz_1e21_V_per_m2": 2.69, "asymmetry": 0.06, "isotope": "2H", "quadrupole_coupling_size_MHz": 0.186, "highest_NQR_line_MHz": 0.142}, "H21": {"Vzz_1e21_V_per_m2": 2.89, "asymmetry": 0.06, "isotope": "2H", "quadrupole_coupling_size_MHz": 0.2, "highest_NQR_line_MHz": 0.153}, "S": {"Vzz_1e21_V_per_m2": 21.2, "asymmetry": 0.27, "isotope": "33S", "quadrupole_coupling_size_MHz": 35.5, "highest_NQR_line_MHz": 18.0}}}, "ground_state": {"method": "r²SCAN+rVV10", "program": "dft", "energy_above_hull_meV_per_atom": 129, "magnetic_order": "none"}, "notes_on_the_results": {"notes": ["Where the asymmetry is near 1, Vzz's sign and axis say little.", "The remaining notes are on the crystal's structure and ground state.", "Its volume ends 6% smaller than in the measured structure from which it began. The calculation leaves out thermal and zero-point expansion."]}, "run_times": {"this_property": ["r²SCAN+rVV10 single point with electric field gradients (74 atoms, 72 k-points): 30 s on 16 vCPUs (AMD EPYC)."]}}